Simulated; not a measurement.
{"material": "amorphous B₄₉Si₃₀Al₂₁ oxide", "family": "silicate glasses and oxynitrides", "design": {"base": "B", "second": "Si", "second_percent": 30, "third": "Al", "third_percent": 21, "fourth": null, "fourth_percent": 0, "nitrogen": 0}, "nominal_atomic_percent": {"Al": 7.92, "B": 18.49, "O": 62.26, "Si": 11.32}, "method": "One cell of this glass, which learned potentials quenched from the melt and DFT then relaxed. One cell's values scatter about the glass's. Springs kept the hot anions from pairing. So fast a quench leaves more disorder than a real glass has, and the composition may really crystallise or unmix. VASP then calculated the cells in r²SCAN+rVV10 at one k-point, without spin. A cell counts as relaxed if no force is over 0.15 eV/Å. A learned potential proposes how the ions follow a strain or a field, and directions in which it slides are pinned. That can leave one cell's modulus a fifth too high. The moduli are Voigt's averages, an upper bound. Neighbours are counted within 1.32 times the cation's usual distance to its three nearest anions, and their means are over the cations. The mean bond length averages each kind of bond's median. The formation energy is from the elements' crystals and molecules, whose runs had their own cutoff and k-meshes, with no correction. The electrons' responses are plain r²SCAN's. The spectrum is of independent electrons on a finer mesh, with the empty bands raised by HSE06's shift. Tauc's line is fitted where α is 30,000 to 200,000 per cm, and no gap is given where it ends well below the cells' lowest transitions. The index is at 633 nm, from ε∞ in a finite field, with that spectrum's dispersion.", "check_against_measurements": {"summary": "Against measurements on dense films and bulk glasses of oxides and oxynitrides, this method's mean error, and its root-mean-square error in a change, were: density 1% low and 5% (45 cases); Young's modulus 18% low and 21% (29 cases); index 1% high and 3% (34 cases); dielectric constant κ 3% low and 37% (76 cases); Tauc gap 13% low and 23% (31 cases, and 1 with no value). Over amorphous materials of all sorts, they were 1% high and 2% for 50 bond lengths, and 1% high and 13% for 53 coordination numbers. No formation energy or thermal conductivity was compared.", "properties": {"density": {"bar": "met", "least_change_taken_as_resolved": "12%"}, "Young's modulus": {"bar": "missed, with an error in a change of 21% (23% among films), against a bar of 11% and 64% for predicting no change", "least_change_taken_as_resolved": "26%"}, "refractive index": {"bar": "missed, with an error in a change of 4.1% among films, against a bar of 3.5% and 19% for predicting no change", "least_change_taken_as_resolved": "7%"}, "dielectric constant κ": {"bar": "missed, with an error in a change of 37% (45% among films), against a bar of 15% and 90% for predicting no change", "least_change_taken_as_resolved": "57%"}, "Tauc gap": {"bar": "missed, with an error in a change of 23%, against a bar of 9% and 39% for predicting no change", "least_change_taken_as_resolved": "26%"}, "mean bond length": {"bar": "missed, with an error in a change of 2.7% among films, against a bar of 2% and 22% for predicting no change", "least_change_taken_as_resolved": "4%"}, "mean coordination number": {"bar": "missed, with an error in a change of 13% (15% among films), against a bar of 10% and 69% for predicting no change", "least_change_taken_as_resolved": "17%"}}}, "atoms_in_the_cell": {"Al": 8, "B": 18, "O": 61, "Si": 11}, "density_g_per_cm3": 2.078, "youngs_modulus_gpa": 45.726, "mean_coordination": 3.595, "mean_bond_length_angstrom": 1.554, "formation_energy_ev_per_atom": -2.79, "bulk_modulus_gpa": 29.072, "shear_modulus_gpa": 18.47, "failures": [], "structure_from_the_learned_potential": {"cubic_cell_side_angstrom": 11.193, "positions_angstrom": {"Al": [[3.872, 4.582, 4.084], [1.654, 10.845, 0.633], [8.67, 3.056, 3.657], [1.287, 2.997, 9.626], [6.991, 7.291, 2.081], [5.376, 2.352, 3.272], [10.362, 9.645, 11.087], [7.344, 7.328, 7.401]], "B": [[9.455, 7.379, 3.381], [0.289, 6.217, 7.092], [7.271, 0.936, 5.006], [11.132, 3.461, 2.367], [5.611, 9.581, 8.959], [10.92, 4.375, 0.206], [10.992, 0.059, 7.242], [6.466, 4.434, 2.564], [3.23, 3.756, 10.574], [1.154, 1.94, 6.838], [4.743, 6.008, 6.564], [2.684, 2.046, 4.852], [9.604, 0.25, 4.222], [4.639, 5.687, 0.197], [0.767, 10.129, 9.271], [6.512, 7.122, 10.326], [10.152, 6.612, 10.87], [10.72, 7.773, 8.81]], "O": [[0.513, 4.072, 1.289], [3.728, 2.805, 4.318], [3.385, 10.719, 0.646], [0.388, 10.91, 10.466], [1.508, 5.663, 7.417], [5.824, 8.006, 3.093], [10.804, 9.018, 9.395], [10.064, 5.466, 0.351], [10.728, 0.527, 3.575], [2.736, 7.005, 9.432], [8.851, 4.078, 5.022], [2.178, 2.434, 6.055], [0.487, 9.513, 1.295], [6.95, 5.556, 2.054], [7.127, 3.238, 2.82], [10.656, 5.538, 6.298], [5.67, 6.082, 10.578], [4.532, 10.34, 2.974], [6.859, 7.997, 0.256], [3.21, 8.067, 3.071], [7.378, 0.064, 6.035], [5.143, 4.197, 2.924], [1.087, 2.343, 8.104], [2.63, 2.575, 10.713], [9.107, 6.654, 4.471], [6.7, 10.021, 9.623], [0.028, 7.504, 7.588], [8.691, 10.011, 0.154], [10.358, 7.773, 0.429], [2.016, 9.507, 9.612], [0.746, 2.903, 3.335], [0.189, 1.056, 6.368], [11.069, 3.758, 10.228], [10.147, 6.731, 9.513], [2.539, 4.45, 9.474], [1.537, 7.039, 1.394], [3.26, 8.497, 7.394], [4.09, 6.527, 1.108], [9.804, 3.287, 2.407], [6.097, 10.47, 0.921], [4.206, 4.382, 0.053], [7.067, 7.335, 9.135], [2.715, 5.48, 3.209], [1.199, 0.932, 1.66], [10.816, 7.615, 3.134], [8.069, 8.764, 6.75], [4.522, 9.082, 5.151], [4.582, 8.942, 9.628], [6.172, 1.527, 4.606], [0.77, 10.749, 8.04], [8.566, 7.843, 2.493], [5.538, 7.233, 6.755], [4.593, 5.498, 5.37], [5.556, 9.707, 7.589], [8.55, 1.258, 4.278], [2.17, 0.974, 4.17], [9.349, 10.239, 4.799], [4.144, 5.55, 7.702], [8.072, 5.923, 6.771], [9.71, 10.778, 7.296], [4.918, 1.44, 1.893]], "Si": [[0.26, 7.947, 1.708], [3.118, 8.531, 9.029], [7.133, 9.712, 11.168], [2.903, 6.716, 2.23], [4.69, 8.702, 6.659], [2.73, 5.713, 8.455], [0.924, 1.29, 3.168], [9.14, 5.524, 5.64], [4.68, 11.092, 1.542], [8.596, 10.184, 6.274], [4.558, 8.851, 3.536]]}}, "structure_relaxed_by_dft": {"cubic_cell_side_angstrom": 11.065, "positions_angstrom": {"Al": [[3.804, 4.556, 4.053], [1.679, 10.759, 0.532], [8.583, 2.966, 3.519], [1.236, 2.872, 9.574], [6.901, 7.278, 2.077], [5.318, 2.377, 3.217], [10.259, 9.592, 10.915], [7.263, 7.196, 7.326]], "B": [[9.336, 7.379, 3.37], [0.291, 6.114, 6.972], [7.198, 0.933, 4.935], [0.018, 3.411, 2.34], [5.527, 9.491, 8.87], [10.784, 4.316, 0.24], [10.881, 0.057, 7.116], [6.438, 4.425, 2.496], [3.185, 3.623, 10.513], [1.14, 1.93, 6.752], [4.663, 5.928, 6.566], [2.685, 2.009, 4.8], [9.521, 0.2, 4.152], [4.595, 5.588, 0.21], [0.779, 10.033, 9.114], [6.459, 7.036, 10.227], [10.012, 6.544, 10.74], [10.602, 7.682, 8.663]], "O": [[0.584, 4.097, 1.304], [3.704, 2.774, 4.24], [3.401, 10.595, 0.569], [0.381, 10.879, 10.264], [1.49, 5.555, 7.357], [5.686, 7.913, 3.081], [10.694, 8.93, 9.249], [9.925, 5.409, 0.37], [10.642, 0.46, 3.495], [2.647, 6.879, 9.425], [8.728, 4.001, 4.873], [2.181, 2.431, 5.992], [0.518, 9.441, 1.207], [6.929, 5.547, 1.997], [7.062, 3.189, 2.658], [10.549, 5.413, 6.173], [5.628, 5.985, 10.468], [4.449, 10.288, 2.961], [6.792, 7.933, 0.273], [3.078, 8.032, 2.984], [7.286, 0.054, 5.957], [5.134, 4.231, 2.946], [1.057, 2.28, 8.03], [2.604, 2.426, 10.63], [8.982, 6.598, 4.419], [6.611, 9.962, 9.516], [0.014, 7.412, 7.431], [8.614, 9.979, 0.137], [10.179, 7.722, 0.413], [2.01, 9.422, 9.555], [0.797, 2.855, 3.337], [0.164, 1.069, 6.243], [10.876, 3.605, 10.181], [10.055, 6.634, 9.38], [2.456, 4.33, 9.441], [1.469, 6.933, 1.305], [3.174, 8.33, 7.362], [4.03, 6.444, 1.097], [9.76, 3.16, 2.305], [6.071, 10.386, 0.971], [4.165, 4.28, 0.085], [7.036, 7.256, 9.051], [2.628, 5.433, 3.19], [1.246, 0.942, 1.613], [10.7, 7.6, 3.107], [7.966, 8.635, 6.691], [4.359, 8.973, 5.107], [4.559, 8.769, 9.553], [6.119, 1.571, 4.549], [0.828, 10.585, 7.849], [8.436, 7.904, 2.524], [5.464, 7.156, 6.72], [4.468, 5.439, 5.373], [5.416, 9.654, 7.509], [8.471, 1.208, 4.19], [2.189, 0.905, 4.151], [9.271, 10.074, 4.758], [4.115, 5.465, 7.727], [7.966, 5.783, 6.692], [9.597, 10.662, 7.243], [4.846, 1.497, 1.826]], "Si": [[0.243, 7.896, 1.66], [3.074, 8.385, 8.997], [7.069, 9.644, 11.047], [2.816, 6.645, 2.179], [4.58, 8.606, 6.606], [2.672, 5.592, 8.433], [0.962, 1.237, 3.131], [9.026, 5.424, 5.539], [4.636, 11.01, 1.516], [8.498, 10.048, 6.222], [4.427, 8.786, 3.494]]}}, "run_times": ["melt and quench on the learned potential PET-MAD-S 1.6 (with VASP's single points, to correct its pressure), 6 runs (98 to 101 atoms): 4,724 to 5,955 s each on 4 vCPUs (AMD EPYC).", "r²SCAN+rVV10 relaxation in VASP, 6 runs (98 to 101 atoms): 207 to 1,908 s each on 16 vCPUs (AMD EPYC, Intel Xeon).", "r²SCAN response to a field in VASP, 4 runs (98 to 101 atoms): 761 to 1,829 s each on 16 vCPUs (AMD EPYC, Intel Xeon).", "r²SCAN response to a field in VASP (again, by damped steps, as the Born charges had missed their sum rule), 4 runs (98 to 101 atoms): 1,901 to 2,195 s each on 16 vCPUs (AMD EPYC, Intel Xeon).", "r²SCAN+rVV10 force constants in VASP, 4 runs (98 to 101 atoms): 473 to 536 s each on 16 vCPUs (AMD EPYC).", "r²SCAN+rVV10 elastic constants in VASP, 6 runs (98 to 101 atoms): 827 to 1,197 s each on 16 vCPUs (AMD EPYC).", "HSE06 levels in VASP, 4 runs (98 to 101 atoms): 113 to 206 s each on 16 vCPUs (AMD EPYC, Intel Xeon).", "r²SCAN optical spectrum in VASP, 4 runs (98 to 101 atoms): 361 to 586 s each on 16 vCPUs (AMD EPYC)."]}